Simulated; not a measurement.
{"property": "XPS core-level shifts at a defect", "host": "wurtzite AlN", "formula": "AlN", "space_group": "P6_3mc", "defect": "Li on a site of Al next to Y on a site of Al", "symbol": "Li_Al–Y_Al(-2)", "charge": -2, "series": ["Core-level shifts of Li in wurtzite AlN", "Core-level shifts of Y in wurtzite AlN", "Core-level shifts of the host's atoms around a guest on a site of Al next to Y on a site of Al in wurtzite AlN"], "method": "Every value is calculated by DFT, and not measured, in the plane-wave PAW program VASP 6.6.1. The cell has 160 sites, on a lattice from r²SCAN in our DFT code, with one mean-value k-point, a cutoff of 410 eV and the PAW files Al_GW, Li_GW, N and Y_sv. The start is the lowest state of this charge in an earlier search of many sites, shapes and spins, in r²SCAN and HSE06. Its relaxation is in the meta-GGA r²SCAN, as a closed shell. That state's bonds, charges and core levels are used to choose at most three atoms, within 5.5 Å of the defect. On that structure, r²SCAN, the screened hybrid HSE06 and the GGA PBEsol give each one's binding energy as the difference of two total energies (ΔSCF), without and with a whole core hole. Its electron leaves the cell, the valence electrons relax, and the atoms and the other core electrons are held. The hole has no spin, and there is no spin–orbit coupling. Such an energy holds a constant of the PAW file, so only its shift is given, from a reference in the same supercell. Our own code aligns each cell with the perfect one by its far atoms' core levels, and takes out the potential of a charged defect's images, as Kumagai and Oba's point charges (Phys. Rev. B 89, 195205) in the crystal's calculated static permittivity. Bader charges are from critic2, with the smooth valence density summed in the whole density's basins, so they can differ from all-electron ones. The warm-ups start from neutral atoms' density, which in a charged cell draws a harmless warning from VASP's mixer (BRMIX).", "definitions": "A positive shift is to a higher binding energy. It's that between two peaks of one sample, with one Fermi level, in the limit of few defects. A defect that moves the Fermi level also moves all the peaks together, which isn't counted. A charged defect's own potential is counted, with no screening by free carriers or by a nearby defect of the other sign. The initial-state part is from the Kohn–Sham core level in the ground state, and the screening part is the rest, which is negative where the electrons screen the hole better than at the reference. The final state is the one that an SCF with a closed shell reached, and there are no satellites, widths or intensities. Few atoms lie beside a dilute defect, so a shift doesn't show that its peak could be seen. A small v is a vacancy.", "lab_check": "This method missed its lab check, whose mark was a mean miss of 25%. On 36 shifts of a host's atom with one or two known bonds changed, r²SCAN's mean miss was 0.63 eV, or 56% of the measured shifts' mean size (59% in HSE06 and 52% in PBEsol). Of the 34 that were measured at 0.3 eV or more, it gave 33 the right sign and 1 almost no shift, but it gave the smaller shift of Si–H in silicon the wrong sign. All are lines of O, C, Si, Ge or As, so no metal's line was checked, and none was measured at a lone defect in a bulk crystal. They are of the same bond at a surface, at an interface or in a film, where its strain, screening and charge differ. Our shift was too large in 13 of the 14 where our defect was charged (mostly O–H), and too small in 15 of the 22 where it was neutral. On 6 shifts between two forms of a guest, mostly in heavily doped or implanted samples, r²SCAN's mean miss was 2.55 eV (89%), with every sign right. Most of that miss is from two shifts in SiO₂ between forms of opposite charge, which it made about 2.5 times too large.", "known_error": "In our tests in r²SCAN, a cell about twice as large moved 35 shifts at 16 charged defects by a mean 0.02 eV (1.5% of their mean size) and at most 0.08, and 12 shifts at 6 neutral ones by a mean 0.04 eV (6%) and at most 0.15, at a deep defect in silicon. A cutoff of 600 eV with harder PAW files for the light elements moved 20 shifts by a mean 0.01 eV (0.7%). Like atoms' core levels in the perfect cells differ by up to 0.04 eV, and mostly by under 0.01, so a shift of under 0.1 eV means little. Searching 61 defects again, with three times the random moves, found a lower state at 7 of their 183 stable charges (4%).", "lines": [{"line": "Li 1s", "atom": "Li1", "which": "the defect's own Li", "neighbours_in_r²SCAN": "4 N at 1.99 to 2.12 Å", "Bader_charge_in_r²SCAN_e": 0.83, "against": "the line of Li_Al(-2) in the same crystal", "shift_eV": {"r²SCAN": 0.08, "HSE06": 0.07, "PBEsol": 0.07}, "agreement_between_methods": "The three methods agree that it's within 0.1 eV of zero. They span 0.01 eV.", "parts_in_r²SCAN_eV": {"initial_state": 0.14, "screening": -0.06}, "alignment_and_images_included_in_r²SCAN_eV": 0.04, "reference_sites_in_r²SCAN": [{"neighbours": "4 N at 2.02 to 2.06 Å", "Bader_charge_e": 0.83}]}, {"line": "Y 3d", "atom": "Y2", "which": "the defect's own Y", "neighbours_in_r²SCAN": "5 N at 2.08 to 2.74 Å", "Bader_charge_in_r²SCAN_e": 1.94, "against": "the line of Y_Al(0) in the same crystal", "shift_eV": {"r²SCAN": -1.29, "HSE06": -1.3, "PBEsol": -1.25}, "agreement_between_methods": "The three methods agree on the sign. They span 0.05 eV, or 4% of their mean size.", "parts_in_r²SCAN_eV": {"initial_state": -1.27, "screening": -0.02}, "alignment_and_images_included_in_r²SCAN_eV": -0.89, "reference_sites_in_r²SCAN": [{"neighbours": "5 N at 2.16 to 2.92 Å", "Bader_charge_e": 1.95}]}, {"line": "N 1s", "atom": "N5", "which": "the N whose bonds the defect changes most, or one of several such, which is on or near a site of its own, 2.0 Å from the nearest part of the defect", "neighbours_in_r²SCAN": "2 Al at 1.78 Å, 1 Li at 2.03 Å and 1 Y at 2.08 Å", "Bader_charge_in_r²SCAN_e": -2.19, "against": "the line of N in the perfect crystal", "shift_eV": {"r²SCAN": -2.63, "HSE06": -2.65, "PBEsol": -2.5}, "agreement_between_methods": "The three methods agree on the sign. They span 0.15 eV, or 6% of their mean size.", "parts_in_r²SCAN_eV": {"initial_state": -2.39, "screening": -0.24}, "alignment_and_images_included_in_r²SCAN_eV": -0.86, "reference_sites_in_r²SCAN": [{"neighbours": "4 Al at 1.89 to 1.90 Å", "Bader_charge_e": -2.4}]}], "structure_in_r²SCAN": {"shape": "One Li lies on a 4-fold site of Al, with 4 N at 1.99 to 2.12 Å. One Y lies on a 4-fold site of Al, with 5 N at 2.08 to 2.74 Å. Those two atoms are 2.95 Å apart.", "largest_force_eV_per_Å": 0.02, "triplet_above_the_closed_shell_at_this_structure_and_k_point_eV": 4.84, "nearest_and_most_shifted_atoms": {"columns": "atom, x, y and z (Å from the defect's middle), Bader charge (e), and initial-state shift (eV; Al 2p, Li 1s, N 1s and Y 3d) from its own site in the perfect crystal, or for one of the defect's own atoms from its reference", "rows": ["Li1 0.000 -0.934 -1.141 +0.83 +0.14", "Y2 0.000 0.934 1.141 +1.94 -1.27", "N3 -1.686 -1.799 -1.734 -2.35 -2.08", "N4 1.686 -1.802 -1.734 -2.35 -2.08", "N5 0.001 -1.134 0.875 -2.19 -2.39", "N6 0.000 1.135 -1.592 -2.35 -1.38", "N7 -1.829 2.027 0.697 -2.29 -1.44", "N8 1.830 2.026 0.696 -2.29 -1.44", "N9 -0.001 0.979 3.424 -2.31 -1.06", "Al10 -1.557 -1.723 -3.548 +2.39 -1.11", "Al11 1.557 -1.725 -3.547 +2.39 -1.11", "Al12 1.619 1.929 -1.164 +2.39 -1.16", "Al13 -1.619 1.929 -1.163 +2.39 -1.16", "Al14 -1.565 -3.499 -1.106 +2.40 -1.15", "Al15 1.564 -3.502 -1.106 +2.40 -1.15", "Al16 0.000 0.970 -3.469 +2.39 -0.72", "Al17 -1.572 -1.804 1.379 +2.39 -1.28", "Al18 1.572 -1.805 1.379 +2.39 -1.28"]}, "references": {"Li_Al(-2)": "One Li lies on a 4-fold site of Al, with 4 N at 2.02 to 2.06 Å.", "Y_Al(0)": "One Y lies on a 4-fold site of Al, with 5 N at 2.16 to 2.92 Å."}, "primitive_cell_Å": ["3.1071 0.0000 0.0000", "-1.5536 2.6908 0.0000", "0.0000 0.0000 4.9789"], "supercell_matrix": [[-4, 0, 0], [1, -2, 2], [2, 5, 0]], "nearest_image_Å": 12.4}, "run_times": ["r²SCAN relaxation in VASP, with core levels and a triplet's single point, 3 runs (160 atoms): 492 to 799 s each on 16 vCPUs (AMD EPYC).", "r²SCAN relaxation of the perfect cell in VASP, with core levels (160 atoms): 205 s on 16 vCPUs (AMD EPYC).", "r²SCAN single point in VASP, and its Bader charges in critic2, 4 runs (160 atoms): 219 to 417 s each on 16 vCPUs (AMD EPYC).", "r²SCAN single points without a core hole and with each, in VASP, from a semilocal warm-up, 4 runs (160 atoms): 313 to 734 s each on 16 vCPUs (AMD EPYC).", "HSE06 single point without a core hole, in VASP, from a semilocal warm-up, 4 runs (160 atoms): 433 to 627 s each on 16 vCPUs (AMD EPYC, Intel Xeon).", "HSE06 single point with a core hole, in VASP, from a semilocal warm-up, 6 runs (160 atoms): 395 to 821 s each on 16 vCPUs (AMD EPYC, Intel Xeon).", "PBEsol single points without a core hole and with each, in VASP, from a semilocal warm-up, 4 runs (160 atoms): 100 to 270 s each on 16 vCPUs (AMD EPYC, Intel Xeon).", "PBEsol single point without a core hole, in VASP, from a semilocal warm-up (160 atoms): 59 s on 16 vCPUs (Intel Xeon)."]}